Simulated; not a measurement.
{"formula": "MgIn2Te2Se2", "space_group": "C2", "property": "quasiparticle band gap", "method": {"name": "G₀W₀ from r²SCAN, without phonons or spin–orbit coupling, but for the values that name the coupling", "program": "dft", "known_error": "In our tests on 16 semiconductors with heavy atoms, none an oxide, G₀W₀ from r²SCAN missed the measured band gap by 0.2 eV on average without spin–orbit coupling, and by 0.13 with it."}, "notes": ["For the gap with spin–orbit coupling, each band edge is moved as the coupling moves it in r²SCAN.", "The DFT code gives the quasiparticle levels, and our own scripts extrapolate them in plane waves and k-points and interpolate them onto a denser mesh of k-points."], "values": {"band_gap_eV": 2.31, "gap_type": "direct", "valence_top_at": "Γ", "conduction_bottom_at": "Γ", "least_direct_gap_eV": 2.31, "numerical_error_eV": 0.07, "quasiparticle_weight_at_valence_top": 0.77, "quasiparticle_weight_at_conduction_bottom": 0.79, "gap_between_the_same_states_in_r²SCAN_eV": 1.58, "gap_between_the_same_states_with_bare_exchange_eV": 6.9, "band_gap_with_spin_orbit_eV": 2.17, "least_direct_gap_with_spin_orbit_eV": 2.17}, "structure": {"cell": {"a": 8.548, "b": 11.88, "c": 6.066, "beta": 133.76}, "sites": [["Mg", "2a", 0, 0, 0], ["In", "2a", 0, 0.5098, 0], ["In", "2b", 0, 0.2686, 0.5], ["Te", "4c", 0.225, 0.6492, 0.5089], ["Se", "4c", 0.2443, 0.8795, 0.9829]], "relaxed_in": "r²SCAN+rVV10", "starting_structure": "a calculated one, made by putting other elements into a structure from the Materials Project or the Crystallography Open Database and relaxing it with the learned potential PET-OMat"}, "ground_state": {"method": "r²SCAN+rVV10", "program": "dft", "energy_above_hull_meV_per_atom": 41, "band_gap_eV": 1.54, "band_gap_with_spin_orbit_eV": 1.41, "magnetic_order": "none"}, "notes_on_the_results": {"notes": ["G₀W₀ starts from r²SCAN without rVV10, whose gap on this structure is 1.58 eV.", "On 32 k-points, with the screening and the empty bands cut off at 100 eV, G₀W₀'s gap is an unconverged 2.24 eV. Extrapolating the mesh, from 16 and 32 points, changes that by +0.05 eV. Extrapolating the basis, by runs with harder PAW files and cutoffs of up to 260 eV on a coarser mesh, and by a remainder that is fitted to higher cutoffs in small cells, changes it by +0.02 eV. The numerical error is about ±0.07 eV, mostly from the basis."]}, "run_times": {"this_property": ["G₀W₀@r²SCAN quasiparticle energies with their ground state, 4 runs (7 atoms): from 15 s (4 k-points, 555 bands, 100 eV screening cutoff) to 28 s (4 k-points, 1,129 bands, 165 eV screening cutoff) on 4 vCPUs (Intel Xeon), summing to 93 s.", "G₀W₀@r²SCAN quasiparticle energies with their ground state, 2 runs (7 atoms): 32 s (32 k-points, 555 bands, 100 eV screening cutoff) and 63 s (4 k-points, 2,176 bands, 260 eV screening cutoff) on 16 vCPUs (Intel Xeon).", "r²SCAN+rVV10 single point with band energies (7 atoms, 45 k-points, bands at 12 k-points): 18 s on 4 vCPUs (Intel Xeon).", "r²SCAN single point, 2 runs (7 atoms): 12 s (45 k-points) and 28 s (200 k-points) on 4 vCPUs (AMD EPYC).", "r²SCAN single point with band energies, 2 runs (7 atoms, 45 k-points): 16 s (bands at 20 k-points) and 34 s (bands at 109 k-points) on 4 vCPUs (AMD EPYC).", "r²SCAN+SOC single point with band energies (7 atoms, 45 k-points, with a search for the band edges over many further k-points): 21 s on 16 vCPUs (Intel Xeon).", "Together these used 44 vCPU-minutes."]}}